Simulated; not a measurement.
{"formula": "RbCr3O8", "space_group": "C2/m", "property": "electric field gradients and quadrupole couplings", "method": {"name": "r²SCAN+U (U = 1 eV on Cr)", "program": "dft", "known_error": "In our tests on 74 crystals, none a known magnet or with a U, 83 quadrupole couplings lay typically 10% from the measured ones, but small ones can be far off, and in four salts with nearly degenerate d orbitals Fe's Mössbauer splittings were mostly 1.6 to 3 times too large."}, "notes": ["The gradients are for atoms at rest. Vzz is the tensor's principal value of largest size. A coupling is the size of eQVzz/h, for the isotope's tabulated quadrupole moment Q (Stone, IAEA, INDC(NDS)-0833, 2021). A site's number counts its element's sites in the structure's order.", "The gradients are those of the magnetic state, whose order, uneven filling of the orbitals or slight distortion can give a site a gradient or an asymmetry that the structure's symmetry forbids. Where it makes a site's atoms differ, the largest is given. An NQR line leaves out the hyperfine field of that order, which would split it.", "The remaining notes are on the crystal's structure and ground state.", "In our tests on oxides, the gap in r²SCAN with a U missed measured ones by 0.5 eV on average, and was about as often too wide as too narrow.", "r²SCAN+U can choose the wrong magnetic order, or give one to a crystal that really has none."], "caution": "Some of these results are doubtful; see the notes after them.", "structure": {"cell": {"a": 8.615, "b": 5.45, "c": 8.016, "beta": 95.84}, "sites": [["Rb", "2a", 0, 0, 0], ["Cr", "2c", 0, 0, 0.5], ["Cr", "4i", 0.3755, 0, 0.6953], ["O", "4i", 0.2248, 0, 0.5534], ["O", "4i", 0.3232, 0, 0.881], ["O", "8j", 0.0175, 0.2495, 0.3273]], "relaxed_in": "r²SCAN+U (U = 1 eV on Cr)", "starting_structure": "a calculated one from the Materials Project"}, "values": {"sites": {"Rb": {"Vzz_1e21_V_per_m2": -4.66, "asymmetry": 0.16, "Vzz_axis": "at 34° to its shortest bond (to O)", "isotope": "87Rb", "quadrupole_coupling_size_MHz": 15.0, "highest_NQR_line_MHz": 7.55}, "Cr1": {"Vzz_1e21_V_per_m2": -0.48, "asymmetry": 0.33, "isotope": "53Cr", "quadrupole_coupling_size_MHz": 1.72, "highest_NQR_line_MHz": 0.877}, "Cr2": {"Vzz_1e21_V_per_m2": 0.96, "asymmetry": 0.05, "isotope": "53Cr", "quadrupole_coupling_size_MHz": 3.48, "highest_NQR_line_MHz": 1.74}, "O1": {"Vzz_1e21_V_per_m2": 3.97, "asymmetry": 0.84, "isotope": "17O", "quadrupole_coupling_size_MHz": 2.45, "highest_NQR_line_MHz": 0.666}, "O2": {"Vzz_1e21_V_per_m2": 2.25, "asymmetry": 0.42, "isotope": "17O", "quadrupole_coupling_size_MHz": 1.39, "highest_NQR_line_MHz": 0.404}, "O3": {"Vzz_1e21_V_per_m2": 5.4, "asymmetry": 0.32, "isotope": "17O", "quadrupole_coupling_size_MHz": 3.35, "highest_NQR_line_MHz": 0.984}}}, "ground_state": {"method": "r²SCAN+U", "program": "dft", "energy_above_hull_meV_per_atom": 0, "magnetic_order": "antiferromagnetic"}, "notes_on_the_results": {"notes": ["Where the asymmetry is near 1, Vzz's sign and axis say little."]}, "run_times": {"this_property": ["r²SCAN+U single point with electric field gradients (24 atoms, 120 k-points, spin-polarised): 29 s on 16 vCPUs (AMD EPYC)."]}}